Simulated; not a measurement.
{"fragment": "OH", "formula": "HO", "covered_by": "O*, 8 in the cell, or 7.9 a nm²", "face": "Rh(111)", "about": "Part of a network of reactions for the thermal atomic layer deposition of Rh on itself. The slab was cut from the crystal at rev-vdW-DF2's lattice (a = 3.811 Å), and is 6.6 Å thick, with its lowest 50% of atoms held. In rev-vdW-DF2's tests of this slab with Cl, CO and an adatom, a finer k-mesh than the energies' moved an energy of adsorption by up to 0.01 eV (0.6%), a wider cell (where the site was the same) by 0.04 eV (2.1%), and more held layers by 0.06 eV (3.0%), where the percentages are of those energies' mean size. The clean slab has no moment in rev-vdW-DF2, but r²SCAN+rVV10 has a magnetic state that is 3 meV an atom lower, which isn't used.", "method": "Plane-wave PAW DFT in our DFT code. rev-vdW-DF2 made the structures and vibrations, from starts that learned potentials proposed, and r²SCAN+rVV10, optB88-vdW and RPBE are single points on those structures. optB88-vdW is close kin to rev-vdW-DF2, so their agreement shows little. RPBE has no dispersion, so it binds large fragments too weakly, to the slab and to each other. A star marks what is adsorbed. Energies are electronic, with no zero-point energy unless they say so. PET-MAD ran with D3 dispersion. The slab is Rh64, with its lowest 32 atoms held, in a cell of 1.01 nm² by 22.5 Å, with a dipole correction. Its k-mesh is 2×2 shifted for structures and 3×3 shifted for energies, which are extrapolated from a Gaussian smearing of 0.2 eV. Each energy had a search for lower electronic states. rev-vdW-DF2's also tested for a magnet, and the other methods have spin only where it found one. In a bond or a structure the slab's atoms are marked (s) and the layer's (l), and z is from the slab's highest atom under the layer alone. Atoms count as bonded within 1.22 times the sum of their covalent radii plus 0.1 Å, and hollows of different stacking aren't told apart. Wavenumbers are with the slab held still, so by the reduced mass the stretch of a bond to one of its atoms is too low, by up to about half where that atom is much the lighter. The layer is held still too, so the stretch of a heavy atom's bond to one of its light atoms can be several times too low. The layer's copies are spectators, and whatever the equation names is added to them. Every structure has that same count, which stay whole on the slab but are arranged anew, and its energy is taken against the layer alone, as its own search arranged it, which needn't be the lowest way. What is added can squeeze the spectators into the rest of a small cell, which can cost more than on a wide face at this coverage. Only a metal atom that is added, bare or in a complex, may bond to spectators, and not if one of its ligands is their like. Any other bond to one counts as another species, and so as another step. Whether such a layer would form, or last at a process's temperature, isn't tested here.", "the_layer_alone_in_rev-vdW-DF2": {"copies_by_their_bonds": {"O to 3 Rh": 8}}, "known_errors": ["Against 9 binding energies of H, O and small molecules on Ru, Rh and Ir, derived from measurements, the mean absolute error was 0.33 eV (29% of the mean size) in rev-vdW-DF2, 0.49 (43%) in r²SCAN+rVV10, 0.33 (29%) in optB88-vdW and 0.29 (25%) in RPBE. In rev-vdW-DF2, all of them were too strong. RPBE's error is mostly that of NH₃ and two alkanes, which it binds too weakly or not at all. In rev-vdW-DF2, 7 differences between them of over 0.2 eV (0.61 on average) were 25% off, and 100% had the right sign. So rev-vdW-DF2 missed our pass mark (0.2 eV and 25%, with differences under 50% off and 85% right in sign). Trends between faces are barely tested. No measured case had a halogen, a precursor or a large ligand, or was on Mo or a compound.", "That check is of clean faces. Among spectators only two values were checked, water's binding among O on Ru and CO's barrier to burning among O on Rh (with 0.44 of a layer, against the measured 0.5), and the mean absolute error was 0.18 eV (20% of the mean size) in rev-vdW-DF2, 0.33 (37%) in r²SCAN+rVV10, 0.18 (21%) in optB88-vdW and 0.27 (30%) in RPBE. These are too few for a pass.", "A lower arrangement may exist. A fragment that is no step's reactant has seldom had such a start.", "Of 161 random states and tops on covered faces, a search twice as long from another seed found one lower by over 0.1 eV for 29 (18%), by 1.12 eV at most, and only a higher one for 25. It found one for 1 of the 2 that had none.", "In 14 random cases with no spin in the narrower cells, VASP's r²SCAN+rVV10 gave the saddles' heights over their two ends within 0.008 eV of this program's on average (1.0% of their mean size), and 0.04 eV at worst."], "search": "The learned potential PET-MAD relaxed 56 starts, and then 32 changes to the lowest. Some were set aside, as it bonded to a spectator (1 start). Another learned potential relaxed the lowest again. DFT relaxed 5 of the proposed structures.", "reaction": "H2O(g) → OH* + 0.5 H2(g)", "its_energy_eV": {"covered": {"rev-vdW-DF2": 0.77, "r²SCAN+rVV10": 0.6, "optB88-vdW": 0.73, "RPBE": 1.28, "range": "0.68 eV, 80% of their mean size (0.17 eV without RPBE)", "signs": "agree"}, "clean": {"rev-vdW-DF2": -0.02, "r²SCAN+rVV10": -0.18, "optB88-vdW": -0.05, "RPBE": 0.53}}, "rise_from_the_clean_face_eV": {"rev-vdW-DF2": 0.78, "r²SCAN+rVV10": 0.79, "optB88-vdW": 0.78, "RPBE": 0.75, "range": "0.04 eV, 5% of their mean size (0.01 eV without RPBE)", "signs": "agree"}, "in_rev-vdW-DF2": {"bonded": "O to 2 Rh", "bonded_on_the_clean_face": "O to 3 Rh", "bonds_to_the_slab_Å": {"O1–Rh(s)": [2.09, 2.09]}, "own_bonds_Å": {"O1–H2": 0.98}, "bader_charge_e": -0.35, "bader_charges_e": {"O1": -0.92, "H2": 0.56}, "work_function_eV": {"the_layer_alone": 6.42, "with_it": 6.18}, "wavenumbers_cm-1": "158 281 426 708 741 3538", "to_the_nearest_spectators_Å": ["H2–O(l) 2.78", "O1–O(l) 2.87", "O1–O(l) 2.87"], "structure_Å": "O1 0.00 0.00 1.66; H2 -0.04 -0.84 2.16; Rh(s) -1.29 -0.05 0.02; Rh(s) 1.29 -0.11 0.02; O(l) -1.24 -3.16 1.23; O(l) 2.65 -1.01 1.17; O(l) -2.68 -0.86 1.15"}, "run_times": ["a search for a fragment's layers with the learned potential PET-MAD (84 atoms): 712 s on 16 vCPUs (AMD EPYC).", "anneals by molecular dynamics, and relaxations with a learned potential, and not DFT (72 atoms): 113 s on one shared H100.", "relaxations with a learned potential, and not DFT, 2 runs (72 to 74 atoms): 1 s each on one shared H100.", "rev-vdW-DF2 relaxation of a slab in our DFT code, 10 runs (72 to 74 atoms): 29 to 75 s each on 16 vCPUs (AMD EPYC, Intel Xeon).", "rev-vdW-DF2 single point on a slab in our DFT code, with a search for lower electronic states, 3 runs (72 to 74 atoms): 22 to 222 s each on 16 vCPUs (AMD EPYC).", "a search for a fragment's poses with the learned potential PET-MAD (66 atoms): 67 s on 16 vCPUs (AMD EPYC).", "a search for a fragment's poses among spectators with the learned potential PET-MAD (74 atoms): 74 s on 16 vCPUs (AMD EPYC).", "r²SCAN+rVV10 single point on a slab in our DFT code, with a search for lower electronic states, 2 runs (72 to 74 atoms): 107 to 122 s each on 16 vCPUs (AMD EPYC).", "optB88-vdW single point on a slab in our DFT code, with a search for lower electronic states, 2 runs (72 to 74 atoms): 33 to 59 s each on 16 vCPUs (AMD EPYC).", "RPBE single point on a slab in our DFT code, with a search for lower electronic states, 2 runs (72 to 74 atoms): 30 to 39 s each on 16 vCPUs (AMD EPYC).", "rev-vdW-DF2 force constants of an adsorbate by finite differences in our DFT code (74 atoms): 116 s on 16 vCPUs (AMD EPYC)."]}